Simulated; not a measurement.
{"formula": "GaAl7N8", "space_group": "Cm", "property": "Seebeck coefficient against doping and temperature", "of": {"carriers": "electrons"}, "method": {"name": "Boltzmann equation at a constant relaxation time, on r²SCAN's bands with spin–orbit coupling", "program": "The DFT code and BoltzTraP2 26.3.1"}, "notes": ["BoltzTraP2 interpolated the bands from 215 k-points that symmetry leaves distinct, and misses further points near the edges by about 2 meV.", "Each mass is that of one parabolic band with as many electrons and the same conductivity or Seebeck coefficient.", "The values without an axis are for grains of all orientations side by side. In so low a symmetry the axes are the conductivity's principal ones, which are found anew at each doping and temperature.", "While one sign of carrier conducts, the coefficient depends on how the relaxation time changes with energy, and not on its length. The second set of values has scattering in proportion to the density of states, which in doped crystals missed measurements by more, nearly always falling short, and sometimes had the wrong sign.", "The highest power factor is sought among the dopings of 10¹⁷ to 10²¹ per cm³ that give the coefficient the carriers' own sign, and leave the Fermi level within 0.5 eV of the gap.", "Doping only moves the Fermi level in the static crystal's bands, which is crude at 10²¹ per cm³. Phonon drag and polarons are left out, and whether the crystal can be so doped or so heated isn't calculated.", "The remaining notes are on the crystal's structure and ground state.", "The gap in r²SCAN is typically 20 to 30% too narrow, by our tests."], "caution": "Some of these results are doubtful; see the notes after them.", "values": {"net_doping_per_cm3": [1e+18, 1e+19, 1e+20, 1e+21], "seebeck_coefficient_microvolt_per_K": {"300 K": [-340, -157, -43, null], "600 K": [-430, -238, -84, null], "900 K": [-484, -289, -118, null]}, "seebeck_coefficient_with_scattering_by_density_of_states_microvolt_per_K": {"300 K": [-291, -118, -24, null], "600 K": [-380, -191, -50, null], "900 K": [-431, -238, -76, null]}, "seebeck_coefficient_by_axis_microvolt_per_K": {"best conducting": {"300 K": [-340, -157, -44, null], "600 K": [-430, -238, -84, null], "900 K": [-485, -290, -120, null]}, "second": {"300 K": [-340, -157, -44, null], "600 K": [-430, -238, -84, null], "900 K": [-485, -290, -120, null]}, "third": {"300 K": [-340, -157, -43, null], "600 K": [-429, -237, -83, null], "900 K": [-482, -287, -116, null]}}, "conductivity_over_relaxation_time_1e18_per_ohm_m_s": {"300 K": [0.091, 0.9, 8.1, null], "600 K": [0.088, 0.87, 8.0, null], "900 K": [0.084, 0.84, 7.8, null]}, "conductivity_over_relaxation_time_by_axis_1e18_per_ohm_m_s": {"best conducting": {"300 K": [0.093, 0.92, 8.4, null], "600 K": [0.09, 0.89, 8.2, null], "900 K": [0.086, 0.86, 8.0, null]}, "second": {"300 K": [0.091, 0.9, 8.2, null], "600 K": [0.088, 0.87, 8.1, null], "900 K": [0.085, 0.84, 7.9, null]}, "third": {"300 K": [0.089, 0.88, 7.9, null], "600 K": [0.085, 0.84, 7.7, null], "900 K": [0.082, 0.81, 7.5, null]}}, "fermi_level_above_the_conduction_band_bottom_eV": {"300 K": [-0.04, 0.04, 0.24, null], "600 K": [-0.13, 0.0, 0.23, null], "900 K": [-0.24, -0.05, 0.21, null]}, "conductivity_mass_in_electron_masses": {"300 K": [0.31, 0.31, 0.35, null], "600 K": [0.32, 0.32, 0.35, null], "900 K": [0.33, 0.34, 0.36, null]}, "seebeck_mass_in_electron_masses": {"300 K": [0.3, 0.3, 0.31, null], "600 K": [0.31, 0.31, 0.32, null], "900 K": [0.31, 0.31, 0.32, null]}, "highest_power_factor_over_relaxation_time_1e10_W_per_m_K2_s": {"300 K": 2.3, "600 K": 6.2, "900 K": 11}, "doping_at_that_power_factor_per_cm3": {"300 K": 1e+19, "600 K": 4e+19, "900 K": 7e+19}, "seebeck_coefficient_at_that_power_factor_microvolt_per_K": {"300 K": -131, "600 K": -136, "900 K": -138}, "gap_of_these_bands_eV": 4.47}, "structure": {"cell": {"a": 10.018, "b": 6.231, "c": 7.364, "beta": 132.88}, "sites": [["Ga", "2a", 0, 0, 0], ["Al", "2a", 0.0854, 0, 0.6667], ["Al", "2a", 0.5012, 0, 0.0005], ["Al", "2a", 0.5827, 0, 0.666], ["Al", "4b", 0.2511, 0.2502, 0.5007], ["Al", "4b", 0.3348, 0.2494, 0.1681], ["N", "2a", 0.3109, 0, 0.0007], ["N", "2a", 0.3929, 0, 0.6667], ["N", "2a", 0.8053, 0, 1], ["N", "2a", 0.8928, 0, 0.6602], ["N", "4b", 0.0613, 0.2506, 0.5007], ["N", "4b", 0.1471, 0.2547, 0.1709]], "relaxed_in": "r²SCAN", "starting_structure": "an ordered model of a disordered alloy, made by putting other elements into a structure from the Materials Project or the Crystallography Open Database and relaxing it with the learned potential PET-OMat"}, "ground_state": {"method": "r²SCAN", "program": "dft", "energy_above_hull_meV_per_atom": 3, "magnetic_order": "none"}, "notes_on_the_results": {"notes": ["The bands have a gap of 4.47 eV, against a gap of 4.47 eV without spin–orbit coupling.", "Within 0.3 eV of their bottom, the conduction bands have minima at Γ (one valley).", "A null Seebeck coefficient at one doping is where the Fermi level would lie over 0.5 eV beyond the gap, which wasn't calculated."], "on_the_method": {"known_error": "In our only tests with gaps over 1 eV in r²SCAN, on three oxides and TiCoSb, whose gaps reach 2.2 eV, it fell short of all 14 measured coefficients, typically by a third."}}, "run_times": {"this_property": ["r²SCAN+SOC single point with band energies, 3 runs (16 atoms, 63 k-points): from 12 s (bands at 58 k-points) to 21 s (bands at 72 k-points) on 16 vCPUs (AMD EPYC), summing to 52 s.", "BoltzTraP2, band interpolation and Boltzmann transport (16 atoms, 24 bands, 215 irreducible k-points): 14 s on 4 vCPUs (AMD EPYC).", "BoltzTraP2, band interpolation and search for valleys (16 atoms, 24 bands, 215 irreducible k-points): 6 s on 4 vCPUs (AMD EPYC).", "Together these used 15 vCPU-minutes."]}}